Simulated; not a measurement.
{"formula": "ZnO", "space_group": "P6_3mc", "property": "a dopant's or impurity's charge states, levels and formation energy", "of": {"defect": "interstitial H"}, "series": ["Guests between the atoms in ZnO (P6_3mc)", "H between the atoms in different crystals"], "results": {"r²SCAN": {"method": {"name": "r²SCAN supercell at one k-point, searched from several starting structures in PBEsol, corrected for its size, and set against HSE06's band edges, with the energies of the states that are stable or nearly so from a larger supercell of 140 atoms", "program": "VASP 6.6.1 for the supercells and the alignment of the band edges, and our DFT code for the host's permittivities, gap in HSE06 and competing phases, with our own scripts for the search, the relaxations and the size correction", "known_error": "As it's run here, 10 levels of interstitial hydrogen were 0.07 eV from measured ones on average, or 25% of their mean depth, and mostly too deep. The tests of the method as it's run here weren't blind: the calculation, and our rules for which values count, were refined after results on those cases had been seen, though nothing was fitted to them. With earlier builds and no larger supercell, a blind test passed our mark on hydrogen in eight semiconductors, whose depths were 0.07 eV from measured ones on average (17% of the mean depth). Formation energies were checked only for 8 interstitial 3d metals in Si, and were 0.43 eV (16%) from measured ones on average, and mostly too low.", "formation_energies": "They are VASP's, all lowered by 0.10 eV, which is our DFT code's difference from it on single points at a charge of +1, each with its own elements. That is because VASP's PAW files here are lighter."}, "values": {"host_band_gap_in_HSE06_eV": 2.54, "stable_charges": [1, 0], "transition_levels": [{"charges": "+1/0", "rests_on": "a hydrogen-like model with r²SCAN's band mass", "above_valence_band_eV": 2.51, "below_conduction_band_eV": 0.03, "kind": "shallow donor"}], "formation_energy_with_fermi_level_at_valence_band_top_eV": {"+1": -0.87, "0": 1.64}, "formation_energy_with_fermi_level_in_mid_gap_eV": 0.41, "growth_for_these_energies": {"favours_the_defect": "most", "chemical_potentials_from_elements_at_0_K_eV": {"H": -0.71}, "in_equilibrium_with": ["H₂ gas at 1000 K and 1 bar"]}}, "bader_charges": {"method": "Bader's partition of r²SCAN's density in our DFT code, on VASP's structures and spins, in units of e. They are usually much smaller than formal charges.", "by_the_cell's_charge": {"+1": {"guest": 0.53, "nearest_neighbours": [{"element": "O", "count": 1, "mean_charge": -1.22, "in_the_perfect_crystal": -1.29}]}}}, "second_code": {"method": "Our DFT code repeated the stable states in r²SCAN as single points on VASP's structures and spins, with its own PAW files and its own energies of the elements. It then searched each for a lower electronic state, with the spin free and the atoms held. The structures, the band edges, any change in a larger supercell and any hydrogen-like estimate are taken from the first calculation, so those aren't checked.", "formation_energy_from_the_elements_in_mid_gap": {"VASP_eV": -0.21, "dft_eV": -0.3, "difference_as_percent": -45.2}, "search_by_charge": {"+1": "It found no state more than 0.05 eV lower."}}}, "HSE06": {"method": {"name": "HSE06 supercell at one k-point, with the atoms relaxed from where r²SCAN left them after a search in PBEsol, and corrected for its size, with r²SCAN's changes of energy in a larger supercell of 140 atoms", "program": "Our DFT code, after the semilocal runs in VASP 6.6.1, with our own scripts for the search, the relaxations and the size correction", "known_error": "As it's run here, 10 levels of interstitial hydrogen were 0.06 eV from measured ones on average, or 23% of their mean depth. The tests of the method as it's run here weren't blind: the calculation, and our rules for which values count, were refined after results on those cases had been seen, though nothing was fitted to them. With an earlier build of VASP, no larger supercell and the atoms held, a blind test passed our mark on hydrogen in eight semiconductors, whose depths were 0.09 eV from measured ones on average (20% of the mean depth)."}, "values": {"host_band_gap_eV": 2.54, "stable_charges": [1, 0], "transition_levels": [{"charges": "+1/0", "rests_on": "a hydrogen-like model with r²SCAN's band mass", "above_valence_band_eV": 2.51, "below_conduction_band_eV": 0.03, "kind": "shallow donor"}]}}, "DD-RSH-CAM": {"method": {"name": "DD-RSH-CAM supercell at one k-point, with the atoms relaxed from where r²SCAN left them after a search in PBEsol, and corrected for its size, with r²SCAN's changes of energy in a larger supercell of 140 atoms", "program": "Our DFT code, after the semilocal runs in VASP 6.6.1, with our own scripts for the search, the relaxations and the size correction", "known_error": "As it's run here, 10 levels of interstitial hydrogen were 0.18 eV from measured ones on average, or 67% of their mean depth, and mostly too deep. We count that as a miss. The tests of the method as it's run here weren't blind: the calculation, and our rules for which values count, were refined after results on those cases had been seen, though nothing was fitted to them. With an earlier build of VASP, no larger supercell and the atoms held, a blind test passed our mark on hydrogen in eight semiconductors, whose depths were 0.13 eV from measured ones on average (29% of the mean depth)."}, "values": {"host_band_gap_eV": 3.94, "stable_charges": [1, 0], "transition_levels": [{"charges": "+1/0", "rests_on": "a hydrogen-like model with r²SCAN's band mass", "above_valence_band_eV": 3.91, "below_conduction_band_eV": 0.03, "kind": "shallow donor"}]}}}, "agreement": "The functionals r²SCAN, HSE06 and DD-RSH-CAM agree that this defect can turn positive (a donor level), and that it is stable at a charge of +1 and 0. A level counts here however deep it is, and needn't dope the crystal. The one level that can be compared is (+1/0): r²SCAN, HSE06 and DD-RSH-CAM make it shallow by the same hydrogen-like model, and differ by under 1% of the gap. These results aren't independent: the hybrids start from r²SCAN's structures and spins, or from each other's, and try no other charge, and r²SCAN takes HSE06's band edges.", "formation_energy_from_the_elements_in_mid_gap": {"about": "The guest comes from its element at 0 K, and any atom that it replaces returns to its own, so no compound limits their chemical potentials. The Fermi level is in the middle of HSE06's gap, and each method has its own lowest charge there. The elements have r²SCAN's structures and magnetic orders in each method, but for weak moments and moves worth under 0.05 eV, and any change that r²SCAN found in a larger supercell is added in each. Unless it's noted otherwise, the r²SCAN and rev-vdW-DF2 values are VASP's, shifted by our DFT code's difference from it on single points in r²SCAN. The HSE06 value comes from the same code and supercells as its levels, with no dispersion forces. The rev-vdW-DF2 value comes from single points in VASP on r²SCAN's structures and spins, at each charge within 0.5 eV of the lowest in r²SCAN. HSE06's and rev-vdW-DF2's formation energies haven't been checked against measurements.", "r²SCAN": {"program": "VASP, shifted towards our DFT code", "charge": 1, "energy_eV": -0.3}, "HSE06": {"program": "our DFT code", "charge": 1, "energy_eV": -0.36, "by_charge_with_fermi_level_at_valence_band_top_eV": {"+1": -1.63}}, "rev-vdW-DF2": {"program": "VASP, shifted towards our DFT code", "charge": 1, "energy_eV": -0.2}, "agreement": {"on_the_sign": "they agree", "spread_eV": 0.16, "spread_as_percent_of_the_mean_size": 56}}, "explaining_quantities": {"about": "These are for the first supercell, and the charges that came out stable, except those whose energy is only an estimate. Each functional relaxes from the last one's structure, and stops once it's predicted to gain under 8 meV more (16 in r²SCAN, after its first step), so distances may be a few hundredths of an Å off its own minimum, or still the last one's. One k-point can split bonds that should be equal, by as much as 6% for a soft centre in a narrow gap, and so a splitting of that size doesn't show a real distortion. A guest's move off its site may be false too. Orbitals are Kohn–Sham ones at the supercell's one k-point, which misses the band edges, and count from that functional's own valence-band top with no correction for the cell's charge, so they aren't transition levels. The nearest atoms needn't all be bonded.", "host_band_edges_on_r²SCAN's_structure_with_the_mean_potentials_aligned": {"r²SCAN": {"valence_band_top_eV": 0.0, "conduction_band_bottom_eV": 1.23}, "HSE06": {"valence_band_top_eV": -0.91, "conduction_band_bottom_eV": 1.63}}, "host_static_permittivity_in_r²SCAN_principal_values": [8.8, 8.8, 9.7], "r²SCAN": {"moments_and_shares": "within VASP's atomic spheres", "by_charge": {"+1": {"nearest_atoms_Å": {"O": [0.97, 2.46], "Zn": [2.08, 2.34]}, "largest_move_of_a_host_atom_Å": 0.81, "the_cell's_moment_μB": 0, "highest_filled_orbital": {"eV": -0.15, "percent_on_the_guest": 0}, "lowest_empty_orbital": {"eV": 2.06, "percent_on_the_guest": 0}}}}, "HSE06": {"moments_and_shares": "Hirshfeld's and Voronoi's, in our DFT code", "by_charge": {"+1": {"nearest_atoms_Å": {"O": [0.96], "Zn": [2.11, 2.33, 2.48]}, "largest_move_of_a_host_atom_Å": 0.82, "the_cell's_moment_μB": 0, "highest_filled_orbital": {"eV": -0.19, "percent_on_the_guest": 0}, "lowest_empty_orbital": {"eV": 3.33, "percent_on_the_guest": 2}}}}, "DD-RSH-CAM": {"moments_and_shares": "Hirshfeld's and Voronoi's, in our DFT code", "by_charge": {"+1": {"nearest_atoms_Å": {"O": [0.95], "Zn": [2.15, 2.31, 2.47]}, "largest_move_of_a_host_atom_Å": 0.82, "the_cell's_moment_μB": 0, "highest_filled_orbital": {"eV": -0.21, "percent_on_the_guest": 0}, "lowest_empty_orbital": {"eV": 4.74, "percent_on_the_guest": 2}}}}}, "structure": {"host": {"relaxed_in": "r²SCAN", "relaxed_by": "our DFT code", "cell": {"a": 3.235, "c": 5.212}, "sites": [["Zn", "2b", "1/3", "2/3", 0], ["O", "2b", "1/3", "2/3", 0.3796]], "starting_structure": "a measured one from the Crystallography Open Database"}, "defect_in_r²SCAN": {"supercell_vectors_Å": [[9.706, 0.0, 0.0], [4.853, 8.406, 0.0], [0.0, 0.0, 10.423]], "the_16_nearest_atoms_from_the_guest_by_charge_Å": {"+1": [["O", -0.07, -0.19, 0.94], ["Zn", -0.12, -0.33, -2.05], ["Zn", -0.1, 1.77, 1.52], ["O", -0.1, 1.58, -1.88], ["Zn", 1.61, -1.23, 1.46], ["Zn", -1.78, -1.21, 1.41], ["O", 1.56, -1.23, -1.92], ["O", -1.78, -1.24, -1.94], ["O", 1.51, 2.55, 0.75], ["O", -1.71, 2.55, 0.75], ["Zn", 1.52, 2.53, -1.23], ["O", 3.13, -0.25, 0.74], ["Zn", -1.71, 2.53, -1.23], ["Zn", 3.14, -0.26, -1.24], ["O", -3.32, -0.25, 0.73], ["O", 1.52, -3.04, 0.74]]}}}, "notes": {"on all the methods": ["Charges from +1 to −1 were calculated, in a supercell of 72 atoms whose images lie 9.7 Å apart. There, at one mean-value k-point, away from Γ, VASP relaxed 30 defect structures with PBEsol, and then, with r²SCAN, the best at each charge that the defect held. A relaxation stops, often at its first step in the second functional, once it is predicted to gain under 4 meV more in the first or 8 meV in the second (16 after its first step), and that gain is counted. One that runs out of steps may have up to 50 meV left. The size correction (after Kumagai and Oba) uses a static permittivity of 8.8 to 9.7 by axis. Of the structures in PBEsol, 12 began from random places, at a charge of +1. Where PBEsol left other forms near the best there, the lowest few were relaxed in r²SCAN too. Last, three in PBEsol began from the best structure of a nearby charge. That stage, with its finds carried to nearby charges, lowered the first supercell's own state by 0.16 eV at +1.", "Only the nearest neighbours are listed, so longer bonds may be left out.", "Every value leaves out spin–orbit coupling, which in r²SCAN narrows the host's gap by 0.02 eV (2%).", "The host was relaxed with its symmetry kept. On a coarser k-mesh that both codes took, VASP's gap with the supercell's PAW files differs from our DFT code's in HSE06 by −0.058 eV (−2.3%), and in DD-RSH-CAM by −0.083 eV (−2.1%). The conduction-band bottom is set by our DFT code's gap, so depths below it from VASP's cells would change by as much against VASP's own.", "DD-RSH-CAM's share of exact exchange comes from the electronic permittivity in r²SCAN, and wasn't made self-consistent. Fitted to the screening in the random-phase approximation on r²SCAN's bands, its inverse range is 1.40 Å⁻¹.", "The search can still miss a lower structure. In 91 settled defects of a random sample, twelve further random starting structures at each charge that they held lowered the least energy at some Fermi level by over 0.1 eV in 11, in r²SCAN's first supercell. The median of those falls was 0.4 eV (17% of the gap), and the largest 1.9 eV. Counting unstable charges too, 27 of 424 states fell by over 0.1 eV. This record's values include no such further random structures.", "At a charge of +1, the stage with random starts replaced the search's earlier state, for a gain of under 0.5 eV. That earlier state didn't go on to any larger supercell or hybrid, where it could be the lower. ", "To scale any error here, 0.1 eV is 3.9% of this crystal's gap in HSE06. The tests and other runs of ours that the methods' notes cite mostly used earlier builds of the programs."], "on r²SCAN": ["Aligned by the mean electrostatic potential, HSE06's valence-band top lies 0.92 eV below r²SCAN's, and its conduction-band bottom 0.40 eV above r²SCAN's, whose gap is 1.23 eV with the supercell's settings. Unless it is said below, a deep level stays put while those edges move, so its depth changes by that edge's shift.", "With r²SCAN, VASP also relaxed the states that are stable or nearly so in a larger supercell, of 140 atoms whose images lie 12.4 Å apart, and corrected them likewise. That changed their energies by −0.04 eV at +1. The results include those changes, while the structures are the first cell's. Any other charge takes the change of the nearest one that was repeated. Counting from the valence-band top, the first cell alone gave (+1/0) shallow, about 0.034 eV from the conduction-band bottom by a hydrogen-like model.", "The level (+1/0) is shallow: no deeper state of its electron was found by a search that began in PBEsol, and a hydrogen-like model with a calculated band mass of 0.2 free-electron masses binds it by roughly 0.034 eV.", "At a charge of +1, it has 1 O at 0.97 Å, and one Zn atom has moved 0.8 Å away from it.", "With the Fermi level at the valence-band top, the formation energy is 5.24 eV at a charge of −1. By these runs that charge is never stable, and in a larger cell the defect may not keep it.", "H₂ is taken as no richer than at 1000 K and 1 bar, and all else is at 0 K. With the Fermi level less than 0.87 eV above the valence-band top its energy is below zero, so it would form until it had pushed the Fermi level back.", "HSE06 often makes so wide a gap too narrow, by a few tenths of an eV or, in the widest, by over 2 eV, so levels may lie further from one edge or both than is given, and one just inside the true gap may be missed. The edges' error also passes into the formation energies of charged states, and of those with a shallow or localised carrier.", "The chemical potentials rest on energies at 0 K in r²SCAN, by our DFT code, of the elements, the host and any competing phases, each relaxed within its symmetry and searched for lower magnetic states in small cells. Those phases were picked from lists of known and predicted crystals by earlier calculations and learned potentials' estimates, so one may have been missed. Unmeasured cells that seem to be only the host with a little of the guest weren't counted."], "on HSE06": ["Our DFT code then relaxed the perfect cell and four of the defect's structures in HSE06, on the same lattice. The perfect cell's atoms moved by up to 0.01 Å, which gained 0.00 eV, and the defect's structures were given the same moves beforehand. The valence-band top and the gap of 2.54 eV are HSE06's by our DFT code for the crystal's own cell, whose atoms were relaxed likewise, but on a k-mesh and with its symmetry kept. That hardly changed the gap.", "At each structure's end our DFT code searched for a lower electronic state, with the net spin free. The atoms were held in that search, so it can miss a state that is lower only once they have moved. For the states that count it found none more than 0.03 eV lower.", "With r²SCAN, VASP also relaxed the states that are stable or nearly so in a larger supercell, of 140 atoms whose images lie 12.4 Å apart, and corrected them likewise. That changed their energies by −0.04 eV at +1. HSE06 wasn't run in that cell, and its energies at those charges are given the same changes. Any other charge takes the change of the nearest one that was repeated.", "As the Fermi level rises through the gap, the defect's charge goes from +1 to 0. (+1/0) is shallow: no deeper state of its electron was found, and a hydrogen-like model with a calculated band mass of 0.2 free-electron masses binds it by roughly 0.034 eV. No negative state was found to be stable in the gap.", "Counting from the valence-band top, the study from r²SCAN's energies, in the same gap, has (+1/0) shallow, about 0.034 eV from the conduction-band bottom by a hydrogen-like model.", "At a charge of +1, it has 1 O at 0.96 Å, and one Zn atom has moved 0.8 Å away from it.", "The defect's own relaxation in HSE06 gained 0.01 eV at +1, 0.03 eV at 0 and 0.01 eV at −1.", "From H₂ gas at 1000 K and 1 bar, whatever else that would form, H⁺ costs −0.92 eV with the Fermi level at the valence-band top.", "These further numbers aren't settled. Another state at a charge of 0 isn't counted, since some of the charge is in a band. If it is counted, then by HSE06's own states, at +1, 0 and −1, (+1/0) lies 0.61 eV inside the conduction band. The energy of so spread an electron depends on the cell. At its one k-point, the perfect crystal's lowest empty level lies 0.87 eV above the conduction-band bottom, and the electron gains up to 0.15 eV by exchange with itself.", "A shallow level's depth isn't the hybrid's own, since the model takes the mass and permittivity that the study in r²SCAN used. HSE06 often makes so wide a gap too narrow, by a few tenths of an eV or, in the widest, by over 2 eV, so levels may lie further from one edge or both than is given, and one just inside the true gap may be missed."], "on DD-RSH-CAM": ["Our DFT code then relaxed the perfect cell and four of the defect's structures in DD-RSH-CAM, on the same lattice. The perfect cell's atoms moved by up to 0.01 Å, which gained 0.01 eV, and the defect's structures were given the same moves beforehand. The valence-band top and the gap of 3.94 eV are DD-RSH-CAM's by our DFT code for the crystal's own cell, whose atoms were relaxed likewise, but on a k-mesh and with its symmetry kept. That hardly changed the gap. DD-RSH-CAM's share of exact exchange falls from 100% at short range to 23% at long range, which is the inverse of the crystal's electronic permittivity, and is half way between at 0.3 Å.", "At each structure's end our DFT code searched for a lower electronic state, with the net spin free. The atoms were held in that search, so it can miss a state that is lower only once they have moved. For the states that count it found none more than 0.03 eV lower.", "With r²SCAN, VASP also relaxed the states that are stable or nearly so in a larger supercell, of 140 atoms whose images lie 12.4 Å apart, and corrected them likewise. That changed their energies by −0.04 eV at +1. DD-RSH-CAM wasn't run in that cell, and its energies at those charges are given the same changes. Any other charge takes the change of the nearest one that was repeated.", "As the Fermi level rises through the gap, the defect's charge goes from +1 to 0. (+1/0) is shallow: no deeper state of its electron was found, and a hydrogen-like model with a calculated band mass of 0.2 free-electron masses binds it by roughly 0.034 eV. No negative state was found to be stable in the gap (though the crossing (+1/−1) lies only 0.45 eV inside the conduction band).", "Counting from the valence-band top, the study from r²SCAN's energies, in HSE06's gap of 2.5 eV, has (+1/0) shallow, about 0.034 eV from the conduction-band bottom by a hydrogen-like model.", "At a charge of +1, it has 1 O at 0.95 Å, and one Zn atom has moved 0.8 Å away from it.", "The defect's own relaxation in DD-RSH-CAM gained 0.04 eV at +1, 0.10 eV at 0 and 0.02 eV at −1.", "From H₂ gas at 1000 K and 1 bar, whatever else that would form, H⁺ costs −2.14 eV with the Fermi level at the valence-band top.", "These further numbers aren't settled. Another state at a charge of 0 isn't counted, since some of the charge is in a band. If it is counted, then by DD-RSH-CAM's own states, at +1, 0 and −1, (+1/0) lies 0.33 eV inside the conduction band. The energy of so spread an electron depends on the cell. At its one k-point, the perfect crystal's lowest empty level lies 0.88 eV above the conduction-band bottom, and the electron gains up to 0.43 eV by exchange with itself.", "A shallow level's depth isn't the hybrid's own, since the model takes the mass and permittivity that the study in r²SCAN used. In our tests on oxides of Zn, Cd or main-group metals, DD-RSH-CAM's gap was usually wider than the measured one, in nine of them by 0.7 eV on average. So this gap may be too wide, and levels may lie nearer one edge or both than is given."]}, "run_times": ["HSE06 single point, with a search for lower states, in our DFT code (72 atoms): 211 s on 8 vCPUs (AMD EPYC).", "HSE06 relaxation, with a search for lower states, in our DFT code (72 atoms): 136 s on 8 vCPUs (AMD EPYC).", "HSE06 band edges of the host in our DFT code (4 atoms): 7 s on 16 vCPUs (AMD EPYC).", "HSE06 relaxation of the host's own cell in our DFT code (4 atoms): 24 s on 8 vCPUs (Intel Xeon).", "HSE06 band edges of the host in our DFT code (4 atoms): 31 s on 8 vCPUs (Intel Xeon).", "HSE06 relaxation, with a search for lower states, in our DFT code, 4 runs (73 atoms): 16 to 22 s each on one H100.", "DD-RSH-CAM single point, with a search for lower states, in our DFT code (72 atoms): 329 s on 8 vCPUs (AMD EPYC).", "DD-RSH-CAM relaxation, with a search for lower states, in our DFT code (72 atoms): 205 s on 8 vCPUs (AMD EPYC).", "DD-RSH-CAM band edges of the host in our DFT code (4 atoms): 9 s on 16 vCPUs (AMD EPYC).", "DD-RSH-CAM relaxation of the host's own cell in our DFT code (4 atoms): 46 s on 8 vCPUs (Intel Xeon).", "DD-RSH-CAM band edges of the host in our DFT code (4 atoms): 44 s on 8 vCPUs (Intel Xeon).", "DD-RSH-CAM relaxation, with a search for lower states, in our DFT code, 4 runs (73 atoms): 22 to 35 s each on one H100.", "HSE06 single point of a reference in our DFT code (2 atoms): 5 s on 8 vCPUs (AMD EPYC).", "DD-RSH-CAM single point of a reference in our DFT code (2 atoms): 6 s on 8 vCPUs (AMD EPYC).", "r²SCAN single point, with a search for lower states, in our DFT code, 2 runs (72 to 73 atoms): 29 to 52 s each on 8 vCPUs (AMD EPYC).", "r²SCAN single point of a reference in our DFT code (2 atoms): 4 s on 8 vCPUs (AMD EPYC)."]}